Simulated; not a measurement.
{"material": "amorphous SiO₂/largely crystalline HfO₂ with an oxide layer of 50% La and 50% Lu, at 3.6×10¹⁴ cations/cm²", "family": "thinner and thicker dipole layers between amorphous silica and largely crystalline hafnia", "design": {"dopant": "Lu", "codopant": "La", "share": 50, "cations": 4}, "added_cations_1e14_per_cm2": {"La": 1.81, "Lu": 1.81}, "method": "Learned potentials made this structure. NEP89 quenched the two films, and PET-MAD relaxed them, and then, with every mass set to 25 u, melted the middle of the stack at 5000 K, held it at 3200 K for 4.5 ps, cooled it to 1400 K in 9 ps and then to 100 K, and relaxed it. r²SCAN at 500 eV (PAW, Γ point, dipole correction) then relaxed it for up to 12 steps, towards 0.12 eV/Å. Atoms tagged 0 stayed where the potentials put them, and those tagged 2 moved as one body. The undoped stacks' and crystalline oxides' values were calculated beforehand in the DFT code, with the same PAW files. A threshold shift is the vacuum step of a blank, which is the same stack with a layer of HfO₂, less this stack's. The blank's layer has as many cations as this one. What HSE06 adds to the blank is taken from a blank with eight. No cell was tested for whether bonds still join the silica to the hafnia.", "check_against_measurements": "At this dose the method failed its check. With La, Al and Y, mean shifts from the blank were 0.165 V off, where predicting no shift gives 0.166, though the three came out in the measured order. From the stack with no layer, which wasn't the check's zero, they were 0.05 V off. The measured values were interpolated or scaled from other doses, and the other elements and quantities are unchecked at this one. Measured with La alone, in other stacks: −55 mV for each 10¹⁴/cm² (Suarez-Segovia et al., IEEE Electron Device Letters), and −0.35 V from a cap of unknown dose (Sato et al., VLSI Symposium 2008). No measured shift was compared for Lu.", "limits": "There is no silicon channel, gate metal or fixed charge, and the layer was put at the interface by hand. The potentials have no explicit long-range electrostatics. PET-MAD's energies favour large dipoles more than r²SCAN's do, so it probably exaggerates differences between layers. The slab's free faces can set its gap. The melt's height is fixed by an assumed volume for each oxide, which the added thickness mostly repeats.", "note": "This is one small glass. Its step scatters from glass to glass by 0.6 to 1.2 V, depending on the layer, so only the mean of many is a prediction. A state's shares are as the DFT code divides it among the atoms, and another division would give other shares.", "zero_of_the_shifts": "The blank only adds HfO₂ to HfO₂, which should shift nothing, yet its vacuum step lies 0.21 ± 0.05 V from that of the stack with no layer, for an unknown cause. So the zero of these shifts is unsure by about that much, and those from the blank were mostly more negative than the measured ones.", "threshold_shift_of_all_cells_V": {"mean": -0.319, "standard_error": 0.07, "cells": 128, "mean_from_the_stack_with_no_layer": -0.106}, "r2SCAN": {"vacuum_step_hafnia_less_silica_eV": -1.778, "slab_gap_eV": 3.833, "highest_filled_state_shares": {"O": 0.95, "Si": 0.05, "Hf": 0.0, "Lu": 0.0, "La": 0.0}, "lowest_empty_state_shares": {"O": 0.41, "Si": 0.0, "Hf": 0.58, "Lu": 0.0, "La": 0.01}, "threshold_shift_V": 0.718, "largest_force_left_eV_per_angstrom": 0.104, "dopants": {"La": {"effective_coordination_number": 5.73, "oxygen_bond_angstrom": 2.502, "share_of_its_oxygens_on_Si": 0.46, "share_of_its_oxygens_on_Hf": 0.69}, "Lu": {"effective_coordination_number": 5.97, "oxygen_bond_angstrom": 2.247, "share_of_its_oxygens_on_Si": 0.25, "share_of_its_oxygens_on_Hf": 0.75}}, "Si_O_Si_bridges": 44, "oxygens_on_one_Si": 9, "O_O_bonds": 0}, "structure_from_the_learned_potentials": {"cell_angstrom": [10.5, 10.5, 28.0], "elements": "O O Si O O O O Si Si O O Si O O O Si O O Si Si Si O O Si O O O Si O O Si Si O O O O O Si Si O O O Si Si O O Si O O Si O O O O O O O O O Si O Si Si O O O O Si Si O O Si Hf O O O Hf Hf O O O Hf O Hf O Hf Hf O O Hf Hf O O O O Hf O O O O Hf Hf O Hf Hf O O O O O O O O O Hf Hf Hf Hf O O O O O Hf O O Hf O O O O Hf O O O Hf Hf O O O Hf O O O Lu La Lu O O O O O La O", "tags": "1000101110101100011011011111001100111011010100010001010111100101000010001122121211112122222221222112121221121122111212221221111111121222112212211111111111", "positions_angstrom": [[0.777, 3.469, 15.895], [0.514, 7.755, 8.089], [7.578, 5.099, 6.127], [5.448, 2.96, 7.481], [9.86, 7.23, 12.207], [6.96, 9.418, 5.91], [0.792, 8.795, 13.711], [9.909, 4.128, 15.215], [2.573, 0.54, 9.578], [1.35, 4.02, 5.543], [1.912, 7.769, 11.665], [0.034, 3.964, 6.527], [1.1, 1.108, 9.885], [5.772, 10.139, 10.748], [3.249, 5.728, 5.773], [6.077, 6.374, 8.381], [7.47, 6.648, 5.553], [9.914, 6.124, 9.876], [9.956, 0.637, 10.345], [3.808, 7.034, 6.537], [6.208, 2.609, 11.769], [9.778, 3.054, 13.911], [5.039, 7.69, 5.708], [9.103, 3.022, 12.4], [1.12, 5.309, 11.718], [9.848, 1.929, 11.493], [6.566, 2.09, 10.28], [4.967, 5.044, 10.724], [6.71, 7.757, 7.814], [0.316, 5.029, 7.719], [6.901, 0.498, 9.884], [4.634, 0.078, 11.828], [4.504, 6.445, 7.911], [2.979, 3.756, 7.614], [6.451, 1.499, 14.876], [3.231, 0.12, 11.023], [9.113, 4.565, 11.868], [4.164, 3.02, 8.438], [10.07, 5.781, 11.453], [0.053, 9.764, 11.267], [4.05, 3.232, 5.29], [2.025, 6.18, 9.456], [5.555, 2.891, 5.875], [0.453, 8.48, 12.132], [9.461, 0.794, 8.721], [3.743, 1.508, 8.847], [9.966, 0.881, 7.192], [8.3, 0.12, 10.592], [0.534, 10.145, 6.879], [2.902, 4.169, 6.023], [2.411, 9.718, 8.618], [6.007, 6.043, 9.969], [6.595, 4.036, 5.363], [5.702, 4.16, 11.861], [0.008, 2.388, 6.915], [7.548, 2.648, 12.686], [4.338, 7.152, 16.261], [4.423, 9.771, 13.242], [3.784, 5.93, 11.432], [0.559, 6.25, 8.73], [9.084, 4.483, 5.961], [5.327, 5.878, 16.455], [1.488, 8.949, 7.533], [4.341, 3.954, 9.738], [8.576, 0.774, 6.381], [6.12, 1.372, 5.7], [6.996, 5.216, 7.662], [7.029, 0.372, 6.636], [2.252, 6.274, 11.051], [2.605, 8.134, 6.647], [6.599, 0.377, 8.26], [6.583, 7.89, 6.19], [7.406, 10.333, 15.624], [2.652, 10.041, 15.716], [6.495, 5.575, 22.702], [1.576, 0.327, 20.896], [4.508, 3.252, 18.401], [2.687, 9.074, 21.178], [7.698, 8.439, 16.202], [9.353, 3.825, 20.697], [6.574, 3.51, 17.712], [1.25, 3.145, 17.986], [5.468, 10.264, 16.699], [8.499, 3.918, 18.363], [4.053, 2.077, 22.666], [5.267, 10.169, 18.658], [0.101, 0.323, 22.283], [4.106, 0.328, 20.702], [9.302, 2.076, 22.657], [2.69, 2.076, 21.186], [7.937, 5.574, 21.174], [9.3, 5.579, 22.653], [6.497, 9.07, 22.702], [2.763, 2.299, 19.066], [1.244, 2.075, 22.71], [5.352, 0.321, 22.287], [4.104, 3.824, 20.702], [7.94, 9.291, 18.973], [4.826, 5.415, 17.979], [6.823, 3.822, 20.895], [1.697, 9.748, 17.472], [5.35, 7.322, 22.28], [8.85, 9.956, 14.316], [5.351, 3.823, 22.288], [7.939, 2.074, 21.18], [5.416, 1.594, 18.876], [0.687, 1.144, 17.794], [1.574, 3.825, 20.896], [2.364, 5.904, 19.14], [1.898, 7.647, 17.402], [9.351, 7.323, 20.691], [6.823, 0.323, 20.892], [2.816, 4.045, 17.235], [6.899, 6.071, 16.524], [6.497, 3.239, 15.788], [0.098, 3.824, 22.285], [7.537, 7.42, 17.972], [2.687, 5.576, 21.18], [1.243, 5.577, 22.704], [9.355, 0.328, 20.695], [7.863, 5.658, 19.084], [4.101, 7.322, 20.696], [6.496, 2.071, 22.706], [3.754, 7.188, 18.361], [9.547, 7.118, 17.481], [3.348, 9.303, 18.779], [9.4, 0.206, 18.552], [8.568, 2.048, 19.092], [2.593, 5.626, 14.411], [8.52, 0.77, 16.842], [10.448, 4.597, 18.361], [0.098, 7.324, 22.277], [5.651, 8.076, 18.508], [1.57, 7.325, 20.885], [4.053, 9.072, 22.652], [7.937, 9.073, 21.172], [2.951, 3.889, 15.242], [4.577, 2.563, 16.352], [6.821, 7.324, 20.885], [1.245, 9.071, 22.702], [0.505, 7.023, 18.784], [9.302, 9.075, 22.648], [4.052, 5.577, 22.658], [0.368, 9.088, 18.982], [4.261, 0.803, 14.975], [0.339, 0.58, 14.628], [9.569, 7.843, 15.308], [9.876, 5.679, 14.898], [8.627, 3.686, 16.204], [2.688, 2.137, 14.377], [5.113, 4.739, 15.278], [0.094, 9.468, 16.31], [2.999, 7.806, 14.319], [5.075, 1.602, 12.383]]}, "structure_after_r2SCAN": {"cell_angstrom": [10.5, 10.5, 28.0], "elements": "O O Si O O O O Si Si O O Si O O O Si O O Si Si Si O O Si O O O Si O O Si Si O O O O O Si Si O O O Si Si O O Si O O Si O O O O O O O O O Si O Si Si O O O O Si Si O O Si Hf O O O Hf Hf O O O Hf O Hf O Hf Hf O O Hf Hf O O O O Hf O O O O Hf Hf O Hf Hf O O O O O O O O O Hf Hf Hf Hf O O O O O Hf O O Hf O O O O Hf O O O Hf Hf O O O Hf O O O Lu La Lu O O O O O La O", "tags": "1000101110101100011011011111001100111011010100010001010111100101000010001122121211112122222221222112121221121122111212221221111111121222112212211111111111", "positions_angstrom": [[1.025, 3.447, 15.624], [0.514, 7.755, 8.089], [7.578, 5.099, 6.127], [5.448, 2.96, 7.481], [9.914, 7.312, 12.197], [6.96, 9.418, 5.91], [0.989, 8.807, 13.615], [10.198, 4.153, 14.937], [2.582, 0.544, 9.561], [1.35, 4.02, 5.543], [1.95, 7.786, 11.523], [0.034, 3.964, 6.527], [1.123, 1.137, 9.849], [5.817, 10.13, 10.649], [3.249, 5.728, 5.773], [6.077, 6.374, 8.381], [7.47, 6.648, 5.553], [9.92, 6.188, 9.873], [9.981, 0.643, 10.307], [3.808, 7.034, 6.537], [6.283, 2.622, 11.733], [10.029, 3.079, 13.654], [5.039, 7.69, 5.708], [9.164, 3.093, 12.264], [1.128, 5.34, 11.691], [9.803, 2.01, 11.301], [6.7, 2.091, 10.27], [4.993, 5.042, 10.705], [6.71, 7.757, 7.814], [0.316, 5.029, 7.719], [6.98, 0.488, 9.856], [4.695, 0.065, 11.72], [4.504, 6.445, 7.911], [2.979, 3.756, 7.614], [6.616, 1.378, 14.542], [3.254, 0.121, 10.998], [9.091, 4.653, 11.805], [4.164, 3.02, 8.438], [10.09, 5.853, 11.447], [0.133, 9.811, 11.219], [4.05, 3.232, 5.29], [2.039, 6.131, 9.407], [5.555, 2.891, 5.875], [0.545, 8.528, 12.063], [9.461, 0.794, 8.721], [3.743, 1.508, 8.847], [9.966, 0.881, 7.192], [8.348, 0.058, 10.586], [0.534, 10.145, 6.879], [2.902, 4.169, 6.023], [2.411, 9.718, 8.618], [6.034, 6.049, 9.969], [6.595, 4.036, 5.363], [5.722, 4.15, 11.837], [0.008, 2.388, 6.915], [7.614, 2.767, 12.694], [4.65, 7.085, 15.886], [4.573, 9.7, 13.093], [3.806, 5.938, 11.383], [0.559, 6.25, 8.73], [9.084, 4.483, 5.961], [5.634, 5.799, 16.06], [1.488, 8.949, 7.533], [4.369, 3.944, 9.731], [8.576, 0.774, 6.381], [6.12, 1.372, 5.7], [6.996, 5.216, 7.662], [7.029, 0.372, 6.636], [2.275, 6.263, 10.993], [2.605, 8.134, 6.647], [6.599, 0.377, 8.26], [6.583, 7.89, 6.19], [7.649, 10.28, 15.229], [2.799, 10.035, 15.471], [6.8, 5.494, 22.276], [1.881, 0.246, 20.47], [4.824, 3.191, 18.017], [2.992, 8.993, 20.752], [7.927, 8.404, 15.838], [9.658, 3.745, 20.271], [6.856, 3.457, 17.284], [1.541, 3.172, 17.711], [5.681, 10.196, 16.39], [8.757, 3.85, 17.964], [4.358, 1.996, 22.24], [5.606, 10.11, 18.335], [0.406, 0.243, 21.857], [4.411, 0.247, 20.276], [9.607, 1.996, 22.231], [2.995, 1.996, 20.761], [8.242, 5.494, 20.748], [9.605, 5.499, 22.227], [6.802, 8.989, 22.276], [3.08, 2.202, 18.665], [1.549, 1.994, 22.284], [5.657, 0.241, 21.861], [4.409, 3.743, 20.277], [8.166, 9.263, 18.553], [5.134, 5.352, 17.588], [7.128, 3.742, 20.469], [1.974, 9.74, 17.258], [5.656, 7.241, 21.854], [9.131, 9.969, 13.992], [5.656, 3.742, 21.862], [8.244, 1.993, 20.754], [5.747, 1.547, 18.503], [0.953, 1.176, 17.476], [1.879, 3.744, 20.47], [2.658, 5.822, 18.72], [2.169, 7.637, 16.997], [9.656, 7.243, 20.265], [7.128, 0.243, 20.466], [3.096, 4.012, 16.905], [7.199, 6.026, 16.118], [6.782, 3.15, 15.362], [0.404, 3.744, 21.859], [7.789, 7.351, 17.59], [2.992, 5.496, 20.754], [1.548, 5.497, 22.278], [9.66, 0.248, 20.269], [8.113, 5.581, 18.675], [4.406, 7.242, 20.27], [6.801, 1.99, 22.28], [4.042, 7.128, 17.949], [9.805, 7.107, 17.122], [3.632, 9.216, 18.459], [9.66, 0.14, 18.067], [8.829, 1.972, 18.674], [2.816, 5.568, 14.146], [8.734, 0.82, 16.4], [10.707, 4.637, 17.996], [0.403, 7.244, 21.851], [5.923, 8.0, 18.138], [1.875, 7.244, 20.459], [4.358, 8.992, 22.226], [8.242, 8.993, 20.746], [3.211, 3.831, 14.927], [4.837, 2.535, 15.984], [7.126, 7.243, 20.459], [1.55, 8.991, 22.276], [0.782, 6.946, 18.387], [9.608, 8.995, 22.222], [4.357, 5.497, 22.232], [0.665, 9.004, 18.689], [4.446, 0.74, 14.753], [0.587, 0.692, 14.516], [9.844, 7.867, 15.023], [10.197, 5.696, 14.609], [8.891, 3.692, 15.855], [2.829, 2.061, 14.139], [5.394, 4.662, 14.896], [0.212, 9.56, 16.221], [3.194, 7.759, 14.109], [5.146, 1.585, 12.296]]}, "run_times": ["melt and quench of 2 cells with the learned potential PET-MAD, 64 runs (154 atoms): 2,233 to 4,545 s each on 4 vCPUs (AMD EPYC, Intel Xeon).", "r²SCAN relaxation, 128 runs (154 atoms): 103 to 852 s each on 16 vCPUs (AMD EPYC, Intel Xeon).", "HSE06 single point, 4 runs (154 atoms): 422 to 694 s each on 16 vCPUs (AMD EPYC)."]}